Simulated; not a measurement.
{"formula": "La3Ni2In4", "space_group": "C2/m", "property": "optical response and colour of a metal", "method": {"name": "r²SCAN", "program": "dft", "known_error": "In our tests on 21 metals, its reflectance near 633 nm missed the measured one by 4 percentage points in the median, but by 19 to 28 in copper, TiN and AuAl₂, and in an earlier test by 38 in VN."}, "notes": ["The spectrum is that of independent particles, without local fields or spin–orbit coupling. The free electrons' damping isn't calculated, but taken as 0.1 eV. The transitions between bands are smeared by 0.1 eV, and their lifetimes, which would smooth peaks and dips, are left out.", "A reflectance is a flat surface's at normal incidence, and the colour is that of its mirror reflection in daylight. They and ε are means over polarisations. The film is free-standing and has that mean ε, and the sunlight is AM1.5G. The sphere is far smaller than the wavelength, and a value for a range is a mean over photon energy.", "r²SCAN misplaces the f levels of La, so the transitions from or to them are unreliable.", "The lowest plasmon is taken as the first energy at which ε₁ rises through zero with an ε₂ under 2, or under 5 if that zero is sharp. The strongest peak of energy loss can lie far higher. Over 8 eV ε₁ often grazes zero, so the plasmon can be many eV wide, and another zero could have counted. Its energy hasn't been tested against measurement."], "values": {"unscreened_plasma_energy_of_free_electrons_eV": 2.38, "least_unscreened_plasma_energy_over_polarisations_eV": 1.63, "polarisation_of_plasmon_and_onset": "in the direction in which the crystal conducts best", "lowest_plasmon_eV": 12.01, "interband_onset_eV": null, "reflectance_percent": {"450 nm": 53, "550 nm": 56, "633 nm": 53, "650 nm": 54}, "permittivity_at_633_nm": {"ε1": 2.6, "ε2": 22}, "interband_ε2": {"0.5 eV": 49, "0.75 eV": 40, "1 eV": 36, "1.25 eV": 27, "1.5 eV": 23, "2 eV": 22, "3 eV": 12, "5 eV": 6.8}, "colour_CIELAB": {"L*": 79, "a*": -2, "b*": 2, "C*": 3}, "sunlight_absorbed_by_an_opaque_piece_percent": 44, "daylight_through_a_10_nm_film_percent": 21, "width_of_hyperbolic_range_eV": 0.0, "absorption_of_a_small_sphere_in_water_um2_per_um3": {"400 to 700 nm": 16, "700 to 1350 nm": 5.2}, "mean_interband_ε2_from_800_to_2500_nm": 34}, "structure": {"cell": {"a": 11.604, "b": 4.591, "c": 9.215, "beta": 112.53}, "sites": [["La", "2a", 0, 0, 0], ["La", "4i", 0.3147, 0, 0.3719], ["Ni", "4i", 0.3947, 0, 0.7263], ["In", "4i", 0.0186, 0, 0.3501], ["In", "4i", 0.2584, 0, 0.9061]], "relaxed_in": "r²SCAN", "starting_structure": "a calculated one from the Alexandria database"}, "ground_state": {"method": "r²SCAN", "program": "dft", "energy_above_hull_meV_per_atom": 62, "magnetic_order": "none"}, "notes_on_the_results": {"notes": ["The free electrons' plasma energy is 2.38 eV (3.2 along b, 2.1 at 4° from a and 1.6 nearly perpendicular to the ab plane). The plasmon is given for light polarised in the direction in which the crystal conducts best. That polarisation's ε₁ first rises through zero at 0.73 eV, but with an ε₂ of 40 that is too damped to count as a plasmon. The lowest zero that is sharp, or has little loss, is the plasmon at 12.01 eV.", "For light polarised in the direction in which the crystal conducts best, the ε₂ of the transitions between bands is already over 1 at 0.3 eV, the lowest energy that is looked at, so no onset is given. A clear window, in which it stays under 1 just above the plasmon, is looked for only where the plasmon lies under 5 eV.", "At 633 nm, by axis, ε is −0.66 + 16i along b, −0.01 + 25i at 47° from a and 8.6 + 25i at 25° from c. Depending on the polarisation, the reflectance runs from 50 to 55%, a contrast of 5 points.", "The absorption of a small sphere of it in water has no strong, clear peak between 0.5 and 5 eV, but rises to 77 μm² per μm³ by 5 eV. The sphere's plasmon needs ε₁ near −3.5 and a small ε₂.", "From 0.91 eV to 2.27 eV, ε₁ is negative for one polarisation and positive for another, and that is the widest of several such stretches. But to count as hyperbolic it has to be larger in size than ε₂ in both, and no such range is 0.05 eV wide. Within that stretch it comes nearest at 1.40 eV, where ε is −8.3 + 24i along b and 13 + 25i at 3° from c."]}, "run_times": {"this_property": ["r²SCAN single point with independent-particle optics (9 atoms, 288 k-points, 144-point k-mesh for the optics, 170 bands, k·p interpolation between the k-points): 2.6 min on 4 vCPUs (AMD EPYC)."]}}